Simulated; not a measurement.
{"formula": "HfV2", "space_group": "Fd-3m", "property": "the elastic constants, and the bulk, shear and Young's moduli", "method": {"name": "small strains, starting from the crystal as relaxed in revPBE+D3", "program": "our DFT code", "run_in": "revPBE+D3", "as_run": ["Our DFT code strained the relaxed crystal, in revPBE+D3."], "in_general": "The cell is strained slightly along each independent direction, its atoms are relaxed, and the elastic constants are read from the stresses, in the ground state's own method and magnetic order. The moduli are Hill's means for a dense polycrystal at 0 K. They say how a perfect crystal gives at first, and nothing of when it yields or breaks. Our DFT code, VASP or ABINIT gives the forces and stresses, and our own scripts fit the constants to them. Outside our DFT code they also relax the atoms, and they correct VASP's stress for its cutoff."}, "notes": ["Our DFT code strained the relaxed crystal, in revPBE+D3."], "structure": {"origin_choice": 2, "cell": {"a": 7.178}, "sites": [["Hf", "8a", 0.125, 0.125, 0.125], ["V", "16d", 0.5, 0.5, 0.5]], "relaxed_in": "revPBE+D3", "starting_structure": "a measured one from the Crystallography Open Database"}, "values": {"bulk_modulus_in_GPa": 158, "shear_modulus_in_GPa": 7, "Young's_modulus_in_GPa": 21}, "notes_on_the_results": {"notes": ["Elastic constants in GPa (atoms relaxed under strains of about 2%): C₁₁ = 170, C₁₂ = 152, C₄₄ = 5.9.", "A polycrystal, by Hill's mean: bulk modulus 158 GPa, shear modulus 7.0 GPa, Young's modulus 20.8 GPa, Poisson's ratio 0.48."]}, "run_times": {"this_calculation": ["Our DFT code, revPBE+D3 relaxation in a fixed cell for the elastic constants, 2 runs (6 atoms, 14×14×14 k-mesh, 3 steps): 31 to 79 s each on 16 vCPUs (Intel Xeon)."]}}